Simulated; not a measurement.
{"formula": "Co3O5F", "space_group": "P2/m", "property": "electric field gradients and quadrupole couplings", "method": {"name": "r²SCAN+U (U = 2.3 eV on Co)", "program": "dft", "known_error": "In our tests on 74 crystals, none a known magnet or with a U, 83 quadrupole couplings lay typically 10% from the measured ones, but small ones can be far off, and in four salts with nearly degenerate d orbitals Fe's Mössbauer splittings were mostly 1.6 to 3 times too large."}, "notes": ["The gradients are for atoms at rest. Vzz is the tensor's principal value of largest size. A coupling is the size of eQVzz/h, for the isotope's tabulated quadrupole moment Q (Stone, IAEA, INDC(NDS)-0833, 2021). A site's number counts its element's sites in the structure's order.", "The gradients are those of the magnetic state, whose order, uneven filling of the orbitals or slight distortion can give a site a gradient or an asymmetry that the structure's symmetry forbids. Where it makes a site's atoms differ, the largest is given. An NQR line leaves out the hyperfine field of that order, which would split it.", "The remaining notes are on the crystal's structure and ground state.", "r²SCAN+U can choose the wrong magnetic order, or give one to a crystal that really has none."], "caution": "Some of these results are doubtful; see the notes after them.", "structure": {"cell": {"a": 4.396, "b": 2.843, "c": 12.607, "beta": 91.27}, "sites": [["Co", "1a", 0, 0, 0], ["Co", "1h", 0.5, 0.5, 0.5], ["Co", "2m", 0.0197, 0, 0.6608], ["Co", "2n", 0.4824, 0.5, 0.8394], ["O", "2m", 0.3262, 0, 0.4264], ["O", "2m", 0.3317, 0, 0.7601], ["O", "2m", 0.3373, 0, 0.0887], ["O", "2n", 0.1582, 0.5, 0.9257], ["O", "2n", 0.1796, 0.5, 0.5894], ["F", "2n", 0.1683, 0.5, 0.2596]], "relaxed_in": "r²SCAN+U (U = 2.3 eV on Co)", "starting_structure": "a calculated one from the Materials Project"}, "values": {"sites": {"Co1": {"Vzz_1e21_V_per_m2": -6.66, "asymmetry": 0.1, "Vzz_axis": "along b", "isotope": "59Co", "quadrupole_coupling_size_MHz": 67.6, "highest_NQR_line_MHz": 14.5}, "Co2": {"Vzz_1e21_V_per_m2": -9.28, "asymmetry": 0.19, "Vzz_axis": "along b", "isotope": "59Co", "quadrupole_coupling_size_MHz": 94.2, "highest_NQR_line_MHz": 20.1}, "Co3": {"Vzz_1e21_V_per_m2": -5.89, "asymmetry": 0.02, "Vzz_axis": "towards a neighbouring O", "isotope": "59Co", "quadrupole_coupling_size_MHz": 59.8, "highest_NQR_line_MHz": 12.8}, "Co4": {"Vzz_1e21_V_per_m2": 8.84, "asymmetry": 0.42, "Vzz_axis": "along its bonds to F and O", "isotope": "59Co", "quadrupole_coupling_size_MHz": 89.8, "highest_NQR_line_MHz": 18.9}, "O1": {"Vzz_1e21_V_per_m2": -8.14, "asymmetry": 0.21, "isotope": "17O", "quadrupole_coupling_size_MHz": 5.04, "highest_NQR_line_MHz": 1.5}, "O2": {"Vzz_1e21_V_per_m2": -6.96, "asymmetry": 0.56, "isotope": "17O", "quadrupole_coupling_size_MHz": 4.31, "highest_NQR_line_MHz": 1.23}, "O3": {"Vzz_1e21_V_per_m2": -5.95, "asymmetry": 0.83, "isotope": "17O", "quadrupole_coupling_size_MHz": 3.68, "highest_NQR_line_MHz": 1.0}, "O4": {"Vzz_1e21_V_per_m2": -9.44, "asymmetry": 0.52, "isotope": "17O", "quadrupole_coupling_size_MHz": 5.85, "highest_NQR_line_MHz": 1.67}, "O5": {"Vzz_1e21_V_per_m2": -10.6, "asymmetry": 0.12, "isotope": "17O", "quadrupole_coupling_size_MHz": 6.53, "highest_NQR_line_MHz": 1.95}, "F": {"Vzz_1e21_V_per_m2": -13.9, "asymmetry": 0.48}}}, "ground_state": {"method": "r²SCAN+U", "program": "dft", "energy_above_hull_meV_per_atom": 171, "magnetic_order": "ferromagnetic"}, "notes_on_the_results": {"notes": ["By Löwdin's projections, Co1's d orbitals hold 7.14 electrons, and dxy + dx²−y² − (dxz + dyz)/2 − dz² is −0.13, with z along the axis of Vzz; Co2's d orbitals hold 7.11 electrons, and dxy + dx²−y² − (dxz + dyz)/2 − dz² is −0.23, with z along the axis of Vzz; Co4's d orbitals hold 7.17 electrons, and dxy + dx²−y² − (dxz + dyz)/2 − dz² is +0.13, with z along the axis of Vzz. These counts move charge from anions to cations, so they compare only between sites with like neighbours, and to about 0.03 electron. A positive imbalance makes Vzz more positive, but uneven p orbitals, which aren't counted, often outweigh it.", "At O1, O2, O3, O4, O5 and F, a coarser mesh of k-points may change the gradient by up to a quarter, or by 0.04 × 10²¹ V/m² where it is small.", "Where the asymmetry is near 1, Vzz's sign and axis say little.", "The remaining notes are on the crystal's structure and ground state.", "The electrons with a U may settle in several states, and this is the lowest that a search found in this cell.", "The crystal comes out as a metal with its U, which suits insulators: a U favours moments, and an order of charges or orbitals that would open a gap can be missed."]}, "run_times": {"this_property": ["r²SCAN+U single point with electric field gradients, 2 runs (18 atoms, spin-polarised): 89 s (546 k-points) and 1.8 min (1,152 k-points) on 16 vCPUs (AMD EPYC).", "r²SCAN+U single point (18 atoms, 546 k-points, spin-polarised): 1.7 min on 16 vCPUs (AMD EPYC).", "Together these used 80 vCPU-minutes."]}}